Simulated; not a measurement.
{"formula": "Rb3U2TiS6", "space_group": "C2/m", "property": "band gap", "method": {"name": "HSE06, without phonons or spin–orbit coupling", "program": "dft", "known_error": "We have no test on such magnets, and in our tests on four magnetic dioxides of actinides HSE06 missed the measured gap by 0.3 eV on average."}, "notes": ["The least direct gap is taken within one spin.", "HSE06's band edges were sought on its k-mesh, at points where the ground state's bands lie at or near their edges, and where its own levels pointed to a narrower gap. So a place that symmetry doesn't fix is usually taken from those bands, and is only rough.", "HSE06 can hold up moments and open a false gap in a compound that is really a metal, as many with one d electron or a mixed valence are.", "HSE06 with spin–orbit coupling isn't set up here for magnets.", "Spin–orbit coupling, which is left out, splits a partly filled f shell, and may change this gap markedly.", "Coordinates of k are in the reciprocal axes of the conventional cell.", "The remaining notes are on the crystal's structure and ground state.", "A partly filled 5f shell has several states in r²SCAN, and a calculation can end in one that is up to 0.1 eV per atom above the lowest, with another gap and another ranking of the magnetic orders.", "The ground state's moments on uranium are the spins alone, without the orbital moments that spin–orbit coupling brings. The real moments on uranium, and their order, may be quite different, or they may vanish.", "r²SCAN puts the filled 5f levels of uranium too high and the empty ones too low, which can close a gap, and then makes its magnetic order unreliable.", "Without a U, r²SCAN+rVV10 can turn an insulating sulfide or selenide with moments into a metal, as r²SCAN did GaV₄S₈ in our tests, though most such metals had no gap in HSE06 either.", "r²SCAN+rVV10 can give a metal moments that are too large, or that the real one lacks, and can choose the wrong order."], "caution": "Some of these results are doubtful; see the notes after them.", "values": {"band_gap_eV": 0.57, "gap_type": "indirect, but nearly direct", "valence_top_at": "near k = (0.5, 0, 0.06)", "conduction_bottom_at": "zone-boundary point k = (0.5, 0.5, −0.5)", "least_direct_gap_eV": 0.59, "least_direct_gap_at": "near k = (0.5, 0, 0.06)", "band_gap_with_spin_orbit_eV": null}, "structure": {"cell": {"a": 6.883, "b": 11.926, "c": 7.966, "beta": 106.78}, "sites": [["Rb", "2a", 0, 0, 0], ["Rb", "4g", 0, 0.3323, 0], ["U", "4h", 0, 0.1665, 0.5], ["Ti", "2d", 0, 0.5, 0.5], ["S", "4i", 0.246, 0, 0.6921], ["S", "8j", 0.2228, 0.341, 0.6914]], "relaxed_in": "r²SCAN+rVV10", "starting_structure": "a calculated one from the Alexandria database"}, "ground_state": {"method": "r²SCAN+rVV10", "program": "dft", "energy_above_hull_meV_per_atom": 31, "band_gap_eV": 0.0, "band_gap_with_spin_orbit_eV": 0.0, "magnetic_order": "ferromagnetic", "kind_of_order_is_decided_in_this_method": false}, "notes_on_the_results": {"notes": ["Both edges belong to the majority spin.", "HSE06's state is the lower of two that were found with the d or f orbitals filled differently, by 6 meV per atom.", "The structure was relaxed as a metal's, since r²SCAN+rVV10 leaves it no gap.", "The remaining notes are on the crystal's structure and ground state.", "The magnetic order is undecided, since the lowest states are too close to rank with confidence."]}, "run_times": {"this_property": ["HSE06 single point with band energies (12 atoms, 48 k-points, bands at 8 k-points, spin-polarised): 18 min on 16 vCPUs (Intel Xeon).", "HSE06 single point with band energies, 2 runs (12 atoms, 48 k-points, spin-polarised): 16 min (bands at 8 k-points) and 17 min (bands at 16 k-points) on 32 vCPUs (Intel Xeon).", "PBEsol+U single point, 6 runs (12 atoms, 12 k-points, spin-polarised): 32 s to 11 min each on 4 vCPUs (Intel Xeon), summing to 28 min.", "PBEsol+U search for the lowest filling of the orbitals (12 atoms, 12 k-points, spin-polarised, light settings): 4.6 min on 4 vCPUs (Intel Xeon).", "Together these used 24 vCPU-hours."]}}